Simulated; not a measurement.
{"formula": "TiNiSb", "space_group": "F-43m", "property": "a calculation that gave no result", "of": "relaxed structure and ground state", "method": {"name": "r²SCAN-L", "program": "VASP 6.6.1", "in_general": "The crystal is relaxed with density functional theory in VASP, a plane-wave PAW code, using r²SCAN-L, a meta-GGA functional that takes the density's Laplacian in place of the orbitals' kinetic energy, with spin. DFT starts from a learned potential's guess (PET-MAD or PET-OMat) where that lies near the starting structure, and from the starting structure too where the guess goes far. A few collinear magnetic orders are tried wherever a moment survives, and the relaxation keeps the starting symmetry unless such an order lowers it. All this is at 0 K, for perfectly ordered crystals, without zero-point energy, spin–orbit coupling, a Hubbard U or long-range dispersion forces. VASP gives the energies, forces and stresses, and our own optimiser moves the atoms and the cell, with the stress corrected for the finite cutoff. With moments it converges badly in VASP at these settings. In our tests on 16 small magnets a tenth of its runs failed, and only four crystals had a result after four or more hours on 16 CPUs. Four elements that it doesn't take here converged in it to energies that seem too low by over 0.1 eV per atom, and a compound could do the same."}, "notes": ["Its times may leave out other runs that it had begun."], "structure": {"relaxed_in": null, "starting_structure": "a measured one from the Crystallography Open Database", "before_relaxation": {"space_group": "F-43m", "cell": {"a": 5.878}, "sites": [["Ti", "4a", 0, 0, 0], ["Ni", "4c", 0.25, 0.25, 0.25], ["Sb", "4b", 0.5, 0.5, 0.5]]}}, "notes_on_the_results": {"notes": ["The electrons settled in another state when the bands were calculated."]}, "run_times": {"this_calculation": ["VASP, r²SCAN-L single point, 11 runs (light settings): from 90 s (3 atoms, 432 k-points) to 79 min (6 atoms, 256 k-points, spin-polarised) on 4 vCPUs, summing to 2.4 h.", "VASP, r²SCAN-L single point, 2 runs (6 atoms, 500 k-points, spin-polarised): 19 to 30 min each on 16 vCPUs (Intel Xeon).", "The learned potential PET-OMat, finite-difference Hessian to precondition DFT's relaxation, 3 runs: from 7 s (3 atoms) to 12 s (6 atoms) on 4 vCPUs, summing to 30 s.", "VASP, r²SCAN-L relaxation, with its SCF unconverged (3 atoms, 7×7×7 k-mesh, spin-polarised): 56 min on 4 vCPUs (AMD EPYC).", "VASP, r²SCAN-L relaxation, with its SCF unconverged, 3 runs (spin-polarised): from 32 min (6 atoms, 196 k-points) to 53 min (3 atoms, 13×13×13 k-mesh) on 16 vCPUs, summing to 2.2 h.", "VASP, check of an input that wasn't run, unfinished, 2 runs: 2 s each on 4 vCPUs.", "VASP, check of an input that wasn't run, unfinished, 3 runs: 1 to 3 s each on 16 vCPUs, summing to 6 s.", "VASP, r²SCAN-L relaxation (3 atoms, 7×7×7 k-mesh, spin-polarised, 5 steps): 2.9 h on 4 vCPUs (AMD EPYC).", "VASP, r²SCAN-L relaxation (3 atoms, 13×13×13 k-mesh, spin-polarised, 3 steps): 60 min on 16 vCPUs (AMD EPYC).", "VASP, r²SCAN-L single point, with its SCF unconverged (6 atoms, 256 k-points, spin-polarised, light settings): 57 min on 4 vCPUs (Intel Xeon).", "VASP, r²SCAN-L single point with band energies, 2 runs (6 atoms, 500 k-points, bands at 150 k-points, spin-polarised): 17 to 40 min each on 16 vCPUs (AMD EPYC).", "Together these used 108 vCPU-hours."]}}